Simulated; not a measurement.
{"formula": "AgMg5O6", "space_group": "C2/m", "property": "effective masses", "method": {"name": "r²SCAN without spin–orbit coupling or phonons, as the bare bands' conductivity masses, averaged over each edge's carriers at 300 K", "program": "The DFT code and BoltzTraP2 26.3.1"}, "notes": ["A carrier's mass is the harmonic mean over directions.", "The distance to the next band is the least at one k-point, among the states within 0.1 eV of the edge.", "The moments are held in their order, which a real crystal may have lost at 300 K. Another order, even of nearly the same energy, can halve or double a heavy mass.", "Values are capped at 50 mₑ. A heavier mass is only rough, and the interpolation's noise can make it far too light.", "The remaining notes are on the crystal's structure and ground state.", "r²SCAN can choose the wrong magnetic order, or give one to a crystal that really has none."], "caution": "Some of these results are doubtful; see the notes after them.", "structure": {"cell": {"a": 5.367, "b": 8.988, "c": 5.362, "beta": 112.58}, "sites": [["Ag", "2a", 0, 0, 0], ["Mg", "2d", 0, 0.5, 0.5], ["Mg", "4g", 0, 0.3361, 0], ["Mg", "4h", 0, 0.162, 0.5], ["O", "4i", 0.2742, 0, 0.7247], ["O", "8j", 0.2441, 0.3245, 0.7467]], "relaxed_in": "r²SCAN", "starting_structure": "a calculated one from the Alexandria database"}, "values": {"electron_mass_mₑ": 4.8, "electron_masses_by_direction_mₑ": {"along b": 2.5, "at 3° from [101]": 5.0, "at 3° from [10−1]": "over 50"}, "electron_density_of_states_mass_mₑ": 7.9, "effective_density_of_conduction_states_at_300_K_per_cm3": 5.6e+20, "distance_to_the_next_conduction_band_of_its_spin_eV": 2.98, "hole_mass_mₑ": 7.5, "hole_masses_by_direction_mₑ": {"along b": 5.9, "at 6° from c": 8.0, "at 6° from the normal to the bc plane": 9.5}, "hole_density_of_states_mass_mₑ": 13, "effective_density_of_valence_states_at_300_K_per_cm3": 1.2e+21, "distance_to_the_next_valence_band_of_its_spin_eV": 0.0}, "ground_state": {"method": "r²SCAN", "program": "dft", "energy_above_hull_meV_per_atom": 86, "magnetic_order": "antiferromagnetic"}, "notes_on_the_results": {"notes": ["Electrons: 2.46 mₑ along b, 4.96 at 3° from [101] and 61 at 3° from [10−1], with a harmonic mean of 4.80. Their density-of-states mass, with all bands and valleys, is 7.88 mₑ. At the edge's own wavevector, the next band of its spin lies 4.40 eV higher. Among the states within 0.1 eV of the edge, that vertical distance falls to about 2.98 eV.", "The gap of these bands, 0.82 eV, is well under HSE06's, 2.10, so their edges may be other states than the real ones, or have other shapes.", "The magnetic cell is twice as large as the crystal's primitive cell. That folds the bands, so the next band can be the same one, brought from another wavevector.", "The remaining notes are on the crystal's structure and ground state.", "Without a U, the gap in r²SCAN of a compound with moments on an open d shell can be several times too narrow."], "on_the_method": {"known_error": "We have no test on magnets or on bands as narrow as its electrons' and holes', whose masses depend strongly on the functional, and whose real carriers often hop as small polarons."}}, "run_times": {"this_property": ["r²SCAN single point with band energies, 6 runs (24 atoms, 196 k-points, spin-polarised): from 17 s (bands at 1 k-point) to 66 s (bands at 320 k-points) on 16 vCPUs (AMD EPYC), summing to 4.1 min.", "BoltzTraP2, band interpolation and Boltzmann transport (24 atoms, 8 bands, 503 irreducible k-points): 9 s on 4 vCPUs (AMD EPYC).", "Together these used 66 vCPU-minutes."]}}